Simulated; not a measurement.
{"formula": "KAgInBr6", "space_group": "P312", "property": "band gap", "method": {"name": "HSE06, without phonons or spin–orbit coupling", "program": "The DFT code, with its own PAW data", "known_error": "We have no test on such magnets, and in our tests on 44 magnetic insulators of 3d metals HSE06 missed the measured gap by 0.7 eV on average."}, "notes": ["HSE06 with spin–orbit coupling isn't set up here for magnets.", "Spin–orbit coupling, which is left out, may change this gap.", "The remaining notes are on the crystal's structure and ground state.", "Without a U, r²SCAN+rVV10 can turn an insulating oxide or halide with moments into a metal.", "r²SCAN+rVV10 can give a metal moments that are too large, or that the real one lacks, and can choose the wrong order."], "caution": "The crystal's structure or ground state is in some doubt; see the notes after the results.", "values": {"band_gap_eV": 0.29, "gap_type": null, "least_direct_gap_eV": null, "band_gap_with_spin_orbit_eV": null, "sizes_of_the_largest_moments_within_atomic_spheres_μB": {"Ag": 0.31, "Br": 0.19}}, "structure": {"cell": {"a": 6.998, "c": 6.903}, "sites": [["K", "1a", 0, 0, 0], ["Ag", "1d", "1/3", "2/3", 0.5], ["In", "1f", "2/3", "1/3", 0.5], ["Br", "6l", 0.3772, 0.0059, 0.2713]], "relaxed_in": "r²SCAN+rVV10", "starting_structure": "a calculated one from the Alexandria database"}, "ground_state": {"method": "r²SCAN+rVV10", "program": "dft", "energy_above_hull_meV_per_atom": 63, "band_gap_eV": 0.0, "magnetic_order": "ferromagnetic", "kind_of_order_is_decided_in_this_method": false}, "notes_on_the_results": {"notes": ["By itself the majority spin has a gap of 3.24 eV, and the minority spin one of 0.29.", "The band edges were sought over the whole zone, but the least direct gap wasn't.", "HSE06's state is the lowest that the DFT code found in a search among other orbitals, spin states and valences, in the ground state's cell and magnetic order.", "It lies 7.4 meV per atom below the state that HSE06 reaches without a search, which has no gap.", "Its electrons have less symmetry than the structure, which wasn't relaxed in that state.", "A distortion would probably widen the gap.", "The search can miss a lower state, and doesn't try orders of the charges or orbitals that need a larger cell.", "The gap is from a k-mesh of 64 points, and changes by under 1% on one of 216.", "The remaining notes are on the crystal's structure and ground state.", "The magnetic order is undecided, since the lowest states are too close to rank with confidence.", "The Ag ions lie on a symmetry axis and, by a rough count from the net moment, may have their d level partly filled. Uniform strains that split it led to no clearly lower state, but no run started from a Jahn–Teller distortion that alternates from ion to ion. So r²SCAN+rVV10 could have missed a gap that needs such a distortion, or an order of the orbitals or charges."]}, "run_times": {"this_property": ["HSE06 single point (9 atoms, 4×4×4 k-mesh, spin-polarised): 33 s on 16 vCPUs (Intel Xeon).", "HSE06 search for a lower state of the electrons (9 atoms, 4×4×4 k-mesh, spin-polarised): 4.2 min on 16 vCPUs (Intel Xeon).", "HSE06 single point with a search for the band edges (9 atoms, 4×4×4 k-mesh, spin-polarised): 54 s on 16 vCPUs (Intel Xeon).", "HSE06 single point with a search for the band edges, on a denser k-mesh (9 atoms, 6×6×6 k-mesh, spin-polarised): 2.4 min on 16 vCPUs (Intel Xeon).", "Together these used 2.1 vCPU-hours."]}}